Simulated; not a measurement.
{"material": "amorphous Nb₅₃Ti₄₇ oxide", "nominal_atomic_percent": {"Nb": 16.23, "O": 69.37, "Ti": 14.4}, "how_its_cells_were_made": "The learned potential PET-MAD-S 1.6 cooled 6 melts of about 98 atoms (starting temperature 3100 to 3800 K) at 69 to 84 K/ps, with its pressure corrected to DFT's, to 45% of their starting temperature, and then to 300 K in a few ps. VASP, in r²SCAN+rVV10 without spin, then relaxed each glass's atoms and volume at 0 K. Springs kept the hot anions from pairing. So fast a quench leaves more disorder than a real glass has, and the composition may really crystallise or unmix.", "cells": 6, "density": {"method": "The volume that VASP's r²SCAN+rVV10 gave after the learned potential's quench.", "known_error": "It was 4% from the measured density (root mean square) in 45 oxide glasses and dense films.", "g_per_cm3": 4.23}, "thermal_conductivity": {"method": "Calculated by the harmonic theory of Allen and Feldman, in r²SCAN+rVV10 without spin, by our plane-wave PAW DFT code. That relaxed each cell's atoms again at its volume, to 0.003 eV/Å, and found its force constants by perturbation theory, at 500 eV and Γ. They were interpolated to 4×4×4 wavevectors, with the long-ranged forces of the Born charges. A mode's diffusivity sums its couplings to the others by the heat flux, and we gave that sum's delta function a Gaussian's standard deviation of 1.2 meV, which is four spacings of the lower half of the modes. The modes have Bose–Einstein statistics, and the structure is frozen at every temperature. Anharmonicity, the long free paths of sound waves, any electrons' heat and a film's interfaces are left out.", "known_error": "It usually reads low, and it failed its check on films. For about 55 bulk oxide glasses at room temperature, it gave a median 0.8 of the measured value, and 0.65 to 1.1 for eight in ten. About a quarter of those were measured as diffusivities, which we multiplied by our own heat capacities. For 19 oxide and nitride films the median was 0.8 too, but that range was 0.5 to 1.6, and it predicted the changes between one laboratory's films no better than assuming none. In–Zn and In–Ga–Zn oxides read 0.45 to 0.75, and no oxide of Hf or Zr could be checked. Other temperatures are nearly unchecked, and the cold values can be much lower still, as Si₃N₄'s was at 100 K.", "numerical_tests": "In tests on three to fourteen oxide cells each, other k-points, a higher cutoff or HSE06 moved the value at 300 K by under 2%. Twice the atoms moved Al₂O₃'s by 2%, and SiO₂'s by −1 ± 8%. VASP's force constants, with our own sum, agreed within 3% in two cells.", "cautions": ["Some of these results are doubtful; see the notes after them."], "at_300_k_w_per_m_k": 0.907, "its_standard_error_over_the_cells": 0.01, "by_cell_at_300_k_w_per_m_k": {"1": 0.874, "2": 0.907, "3": 0.886, "4": 0.953, "5": 0.884, "6": 0.937}, "thermal_diffusivity_at_300_k_mm2_per_s": 0.389, "by_temperature_w_per_m_k": {"100 K": 0.441, "150 K": 0.619, "200 K": 0.747, "250 K": 0.839, "300 K": 0.907, "400 K": 0.994, "500 K": 1.04, "600 K": 1.08}, "notes_on_the_results": {"cautions": ["In cells 1, 2, 4 and 5, some interpolated modes away from Γ are imaginary, and are left out.", "In cell 4, halving or doubling the Gaussian changes the value at 100 K by 17%."]}}, "minimum_thermal_conductivity": {"method": "Cahill and Pohl's formula, for comparison, with the speeds of sound from Voigt's averages of VASP's r²SCAN+rVV10 elastic constants. For those a learned potential proposed how the ions follow a strain.", "known_error": "For about 75 oxides and nitrides, the value at 300 K was a median 1.0 times the measured one, and 0.7 to 1.6 for eight in ten. Such cells' Young's moduli average about a fifth under the measured ones, so the speeds are probably a tenth low.", "longitudinal_and_transverse_speeds_km_per_s": [5.26, 2.9], "at_300_k_w_per_m_k": 0.99, "at_high_temperature_w_per_m_k": 1.1}, "thermodynamics": {"method": "Our harmonic sums over the same r²SCAN+rVV10 modes of our DFT code, at constant volume.", "known_error": "They weren't checked against measurements. They leave out anharmonicity, expansion, the glass transition and the configurational entropy.", "heat_capacity_j_per_g_k": {"100 K": 0.212, "150 K": 0.332, "200 K": 0.426, "250 K": 0.498, "300 K": 0.551, "400 K": 0.621, "500 K": 0.662, "600 K": 0.687}, "vibrational_entropy_at_300_k_j_per_k_and_mole_of_atoms": 18.3, "zero_point_energy_mev_per_atom": 73.4}, "vibrations": {"method": "Our sums over the same harmonic r²SCAN+rVV10 modes and Allen–Feldman diffusivities of our DFT code, with the cells pooled. A participation ratio is 1 where all atoms share a mode's energy equally.", "known_error": "They weren't checked against measurements. In four cells of various glasses, VASP's wavenumbers agreed within about 5 cm⁻¹ (root mean square). So small a cell describes the lowest band poorly, and overstates a localised mode's participation ratio.", "columns": ["per cent of the modes", "their mean diffusivity in mm²/s", "per cent of the conductivity at 300 K", "their mean participation ratio at Γ", "per cent of the infrared intensity at Γ, by the Born charges of every cell"], "by_wavenumber_per_cm": {"0 to 50": [1.3, 1.175, 5.6, 0.2, 0.1], "50 to 100": [5.6, 0.638, 12.4, 0.33, 0.7], "100 to 150": [7.6, 0.492, 12.8, 0.4, 1.6], "150 to 200": [8.8, 0.434, 12.7, 0.45, 3.6], "200 to 250": [9.2, 0.403, 11.9, 0.46, 5.1], "250 to 300": [8.6, 0.376, 9.9, 0.47, 8.2], "300 to 350": [7.9, 0.339, 7.7, 0.44, 8.0], "350 to 400": [6.8, 0.3, 5.5, 0.4, 7.7], "400 to 450": [6.7, 0.267, 4.5, 0.39, 7.9], "450 to 500": [6.4, 0.261, 3.9, 0.35, 9.9], "500 to 550": [6.2, 0.256, 3.3, 0.33, 12.2], "550 to 600": [5.0, 0.276, 2.7, 0.29, 10.5], "600 to 650": [4.7, 0.27, 2.2, 0.29, 9.5], "650 to 700": [3.9, 0.212, 1.3, 0.26, 6.3], "700 to 750": [1.7, 0.19, 0.5, 0.22, 2.1], "750 to 800": [2.1, 0.34, 0.9, 0.25, 2.1], "800 to 850": [2.4, 0.366, 0.9, 0.26, 1.6], "850 to 900": [2.2, 0.371, 0.8, 0.21, 1.6], "900 to 950": [2.1, 0.282, 0.5, 0.16, 1.2], "950 to 1000": [0.7, 0.102, 0.1, 0.06, 0.3]}}, "dielectric_response": {"method": "Perturbation theory in r²SCAN+rVV10 by our DFT code, on a shifted 2×2×2 mesh, with the ions' part from the harmonic modes at Γ. One soft mode can dominate that part in a cell, so these are medians over every cell.", "known_error": "These weren't themselves checked against measurements. In 356 oxide cells both constants were a median 2% above those of a method in VASP, whose static constant erred by about 25% against measured oxides. That one was 1.6 to 1.8 times too high for five of nine films with much La or Zr, and only 0.4 to 0.6 of the four highest measured constants, those of Nb₂O₅, SrTa₂O₆, LaLuO₃ and a bismuth borate.", "electronic_dielectric_constant": 4.98, "static_dielectric_constant": 27.3, "mean_born_charges_e": {"Nb": 6.32, "O": -2.58, "Ti": 5.3}}, "run_times": ["r²SCAN+rVV10 relaxation, perturbation theory with a field and Allen–Feldman sums in our DFT code, 6 runs (98 to 101 atoms): 462 to 607 s each on 16 vCPUs (AMD EPYC)."]}